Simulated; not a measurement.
{"formula": "RbPaVO4", "space_group": "Imma", "property": "electric field gradients and quadrupole couplings", "method": {"name": "r²SCAN+U (U = 1 eV on V)", "program": "dft", "known_error": "In our tests on 74 crystals, none a known magnet or with a U, 83 quadrupole couplings lay typically 10% from the measured ones, but small ones can be far off, and in four salts with nearly degenerate d orbitals Fe's Mössbauer splittings were mostly 1.6 to 3 times too large."}, "notes": ["The gradients are for atoms at rest. Vzz is the tensor's principal value of largest size. A coupling is the size of eQVzz/h, for the isotope's tabulated quadrupole moment Q (Stone, IAEA, INDC(NDS)-0833, 2021). A site's number counts its element's sites in the structure's order.", "Spin–orbit coupling is left out, which can move the gradients at and beside Pa. In our tests it moved some heavy elements' by next to nothing, and Bi's in Bi₂Se₃ by over half.", "The gradients are those of the magnetic state, whose order, uneven filling of the orbitals or slight distortion can give a site a gradient or an asymmetry that the structure's symmetry forbids. Where it makes a site's atoms differ, the largest is given. An NQR line leaves out the hyperfine field of that order, which would split it.", "The remaining notes are on the crystal's structure and ground state.", "Few compounds of Pa have been made, so a missing competing phase is likelier than usual.", "In our tests on oxides, the gap in r²SCAN with a U missed measured ones by 0.5 eV on average, and was about as often too wide as too narrow.", "r²SCAN+U can choose the wrong magnetic order, or give one to a crystal that really has none."], "caution": "Some of these results are doubtful; see the notes after them.", "values": {"sites": {"Rb": {"Vzz_1e21_V_per_m2": 6.94, "asymmetry": 0.91, "isotope": "87Rb", "quadrupole_coupling_size_MHz": 22.4, "highest_NQR_line_MHz": 12.6}, "Pa": {"Vzz_1e21_V_per_m2": null}, "V": {"Vzz_1e21_V_per_m2": 2.07, "asymmetry": 0.88, "Vzz_axis": "along b", "isotope": "51V", "quadrupole_coupling_size_MHz": 2.6, "highest_NQR_line_MHz": 0.511}, "O1": {"Vzz_1e21_V_per_m2": 4.0, "asymmetry": 0.82, "isotope": "17O", "quadrupole_coupling_size_MHz": 2.48, "highest_NQR_line_MHz": 0.674}, "O2": {"Vzz_1e21_V_per_m2": -3.24, "asymmetry": 0.71, "isotope": "17O", "quadrupole_coupling_size_MHz": 2.0, "highest_NQR_line_MHz": 0.556}}}, "structure": {"cell": {"a": 7.255, "b": 7.29, "c": 8.747}, "sites": [["Rb", "4e", 0, 0.25, 0.6146], ["Pa", "4a", 0, 0, 0], ["V", "4c", 0.25, 0.25, 0.25], ["O", "8h", 0, 0.0641, 0.234], ["O", "8i", 0.1818, 0.25, 0.0052]], "relaxed_in": "r²SCAN+U (U = 1 eV on V)", "starting_structure": "a calculated one from the Alexandria database"}, "ground_state": {"method": "r²SCAN+U", "program": "dft", "energy_above_hull_meV_per_atom": 217, "magnetic_order": "antiferromagnetic", "kind_of_order_is_decided_in_this_method": false}, "notes_on_the_results": {"notes": ["In 10²¹ V/m², Vzz comes out as −109 (asymmetry 0.31) at Pa. That isn't given as a value, since the f shell may be partly filled, and this calculation can't be relied on for which of its orbitals are filled.", "By Löwdin's projections, V's d orbitals hold 3.51 electrons, and dxy + dx²−y² − (dxz + dyz)/2 − dz² is −0.08, with z along the axis of Vzz. These counts move charge from anions to cations, so they compare only between sites with like neighbours, and to about 0.03 electron. A positive imbalance makes Vzz more positive, but uneven p orbitals, which aren't counted, often outweigh it.", "Where the asymmetry is near 1, Vzz's sign and axis say little.", "The remaining notes are on the crystal's structure and ground state.", "The magnetic order is undecided, since the lowest states are too close to rank with confidence.", "The gap depends on the order: in r²SCAN+U and on the same k-points, another state, with a net moment of 3.0 μB per formula unit, has a gap that is 0.06 eV narrower."]}, "run_times": {"this_property": ["r²SCAN+U single point with electric field gradients (28 atoms, 96 k-points, spin-polarised): 62 s on 16 vCPUs (Intel Xeon).", "r²SCAN+U single point (28 atoms, 96 k-points, spin-polarised): 72 s on 16 vCPUs (Intel Xeon).", "Together these used 36 vCPU-minutes."]}}